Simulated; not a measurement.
{"formula": "La3Pt8Ga", "space_group": "R3m", "property": "electric field gradients and quadrupole couplings", "method": {"name": "r²SCAN", "program": "dft", "known_error": "These runs use's own PAW data, which differ from the ground state's."}, "notes": ["The gradients are for atoms at rest. Vzz is the tensor's principal value of largest size. A coupling is the size of eQVzz/h, for the isotope's tabulated quadrupole moment Q (Stone, IAEA, INDC(NDS)-0833, 2021). A site's number counts its element's sites in the structure's order.", "Spin–orbit coupling is left out, which can move the gradients at and beside Pt. In our tests it moved some heavy elements' by next to nothing, and Bi's in Bi₂Se₃ by over half.", "At La1, La2, La3 and Ga, a coarser mesh of k-points may change the gradient by up to a quarter, or by 0.04 × 10²¹ V/m² where it is small."], "structure": {"cell": {"a": 5.515, "c": 26.873}, "sites": [["La", "3a", 0, 0, 0], ["La", "3a", 0, 0, 0.1315], ["La", "3a", 0, 0, 0.5248], ["Pt", "3a", 0, 0, 0.3197], ["Pt", "3a", 0, 0, 0.8212], ["Pt", "9b", 0.164, 0.836, 0.4054], ["Pt", "9b", 0.1685, 0.8315, 0.9036], ["Ga", "3a", 0, 0, 0.6631]], "relaxed_in": "r²SCAN", "starting_structure": "a calculated one from the Alexandria database"}, "values": {"sites": {"La1": {"Vzz_1e21_V_per_m2": 4.46, "asymmetry": 0.0, "isotope": "139La", "quadrupole_coupling_size_MHz": 22.2, "highest_NQR_line_MHz": 4.76}, "La2": {"Vzz_1e21_V_per_m2": 1.86, "asymmetry": 0.0, "isotope": "139La", "quadrupole_coupling_size_MHz": 9.27, "highest_NQR_line_MHz": 1.99}, "La3": {"Vzz_1e21_V_per_m2": 5.89, "asymmetry": 0.0, "isotope": "139La", "quadrupole_coupling_size_MHz": 29.3, "highest_NQR_line_MHz": 6.29}, "Pt1": {"Vzz_1e21_V_per_m2": -26.6, "asymmetry": 0.0, "Vzz_axis": "along c"}, "Pt2": {"Vzz_1e21_V_per_m2": -25.9, "asymmetry": 0.0, "Vzz_axis": "along c"}, "Pt3": {"Vzz_1e21_V_per_m2": -24.1, "asymmetry": 0.3, "Vzz_axis": "at 71° to its shortest bond (to Ga)"}, "Pt4": {"Vzz_1e21_V_per_m2": -32.1, "asymmetry": 0.22, "Vzz_axis": "at 35° to its shortest bond (to Pt)"}, "Ga": {"Vzz_1e21_V_per_m2": -5.68, "asymmetry": 0.0, "isotope": "69Ga", "quadrupole_coupling_size_MHz": 23.5, "highest_NQR_line_MHz": 11.7}}}, "ground_state": {"method": "r²SCAN", "program": "dft", "energy_above_hull_meV_per_atom": 59, "magnetic_order": "none"}, "notes_on_the_results": {"notes": ["By Löwdin's projections in the DFT code, Pt1's d orbitals hold 8.98 electrons, and dxy + dx²−y² − (dxz + dyz)/2 − dz² is +0.10, with z along the axis of Vzz; Pt2's d orbitals hold 8.97 electrons, and dxy + dx²−y² − (dxz + dyz)/2 − dz² is +0.11, with z along the axis of Vzz; Pt4's d orbitals hold 8.96 electrons, and dxy + dx²−y² − (dxz + dyz)/2 − dz² is +0.11, with z along the axis of Vzz. These counts move charge from anions to cations, so they compare only between sites with like neighbours, and to about 0.03 electron. A positive imbalance makes Vzz more positive, but uneven p orbitals, which aren't counted, often outweigh it.", "The gradient at Pt1, Pt2, Pt3 and Pt4 is what is left of large parts that cancel.", "We haven't compared a gradient at Pt1, Pt2, Pt3 and Pt4 with measurement, so the known error doesn't cover it."]}, "run_times": {"this_property": ["r²SCAN single point with electric field gradients (12 atoms, 864 k-points): 2.0 min on 4 vCPUs (Intel Xeon).", "r²SCAN single point with electric field gradients on a coarser k-mesh as a check (12 atoms, 392 k-points): 83 s on 4 vCPUs (Intel Xeon).", "r²SCAN single point (12 atoms, 392 k-points): 51 s on 4 vCPUs (AMD EPYC).", "Together these used 17 vCPU-minutes."]}}